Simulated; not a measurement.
{"material": "amorphous SiO₂/largely crystalline HfO₂ with an oxide layer of 75% Sc and 25% Ag", "family": "dipole layers between amorphous silica and largely crystalline hafnia", "design": {"dopant": "Sc", "codopant": "Ag", "share": 25}, "added_cations_1e14_per_cm2": {"Ag": 1.81, "Sc": 5.44}, "method": "Learned potentials made this structure. NEP89 quenched the two films, and PET-MAD relaxed them, and then, with every mass set to 25 u, melted the middle of the stack at 5000 K, held it at 3200 K for 4.5 ps, cooled it to 1400 K in 9 ps and then to 100 K, and relaxed it. r²SCAN at 500 eV (PAW, Γ point, dipole correction) then relaxed it for up to 12 steps, towards 0.12 eV/Å. Atoms tagged 0 stayed where the potentials put them, and those tagged 2 moved as one body. The undoped stacks' and crystalline oxides' values were calculated beforehand in the DFT code, with the same PAW files. A threshold shift is the vacuum step of a blank, which is the same stack with a layer of HfO₂, less this stack's.", "check_against_measurements": "This method missed its check: for six elements, differences between mean shifts were 0.32 V off, where 0.25 was allowed and predicting no change gives 0.44. That supports a large change's direction, and not its size. The other quantities are unchecked. No measured shift was compared for Ag. Measured with Sc alone, in other stacks: −0.05 V for a whole film of its oxide, with fixed charge taken out (Adachi et al., ECS Transactions 11(4), 157, 2007).", "limits": "There is no silicon channel, gate metal or fixed charge, and the layer was put at the interface by hand. The potentials have no explicit long-range electrostatics. PET-MAD's energies favour large dipoles more than r²SCAN's do, so it probably exaggerates differences between layers. The slab's free faces can set its gap. The melt's height is fixed by an assumed volume for each oxide, which the added thickness mostly repeats.", "note": "This is one small glass. Its step scatters from glass to glass by 0.6 to 1.2 V, depending on the layer, so only the mean of many is a prediction. A state's shares are as the DFT code divides it among the atoms, and another division would give other shares.", "zero_of_the_shifts": "The blank only adds HfO₂ to HfO₂, which should shift nothing, yet its vacuum step lies 0.26 ± 0.05 V from that of the stack with no layer, for an unknown cause. So the zero of these shifts is unsure by about that much, and those from the blank were mostly more negative than the measured ones.", "threshold_shift_of_all_cells_V": {"mean": -0.388, "standard_error": 0.074, "cells": 125, "mean_from_the_stack_with_no_layer": -0.122}, "r2SCAN": {"vacuum_step_hafnia_less_silica_eV": -0.148, "slab_gap_eV": 3.507, "highest_filled_state_shares": {"O": 0.46, "Si": 0.0, "Hf": 0.02, "Ag": 0.5, "Sc": 0.01}, "lowest_empty_state_shares": {"O": 0.59, "Si": 0.12, "Hf": 0.03, "Ag": 0.23, "Sc": 0.04}, "threshold_shift_V": -1.548, "largest_force_left_eV_per_angstrom": 0.085, "dopants": {"Ag": {"effective_coordination_number": 4.32, "oxygen_bond_angstrom": 2.384, "share_of_its_oxygens_on_Si": 0.67, "share_of_its_oxygens_on_Hf": 0.44}, "Sc": {"effective_coordination_number": 4.89, "oxygen_bond_angstrom": 2.077, "share_of_its_oxygens_on_Si": 0.3, "share_of_its_oxygens_on_Hf": 0.83}}, "Si_O_Si_bridges": 41, "oxygens_on_one_Si": 14, "O_O_bonds": 0}, "structure_from_the_learned_potentials": {"cell_angstrom": [10.5, 10.5, 29.0], "elements": "O O O O O Si Si O O O O O O O Si O O Si O O O Si Si Si Si O O Si O O O Si O Si O O O O O O O Si O O O Si O Si O O Si Si O O Si O Si O O Si Si O O O Si O Si O O Si O Si O O O O Hf Hf O Hf Hf O O O O O O O O Hf O O Hf Hf O Hf O Hf Hf O O O Hf O Hf Hf O Hf O Hf O O O O Hf O Hf Hf O Hf O Hf O Hf O O O O O O O O O O O O O O O Hf Hf Hf O O Ag Sc O Ag O Sc Sc O O O O O O O O Sc Sc Sc", "tags": "000100001100000111100001011101001111100100100110101111101101001110011110211212212211111222212122211111211222112122121222111211122212112221212112111111111111111111", "positions_angstrom": [[8.595, 2.858, 5.396], [7.49, 2.323, 7.707], [4.572, 2.184, 7.991], [5.312, 7.52, 12.699], [8.938, 7.068, 8.648], [7.246, 3.088, 6.298], [4.482, 1.883, 6.402], [7.182, 4.684, 6.58], [7.13, 3.15, 11.712], [4.613, 8.42, 10.334], [0.291, 10.341, 8.061], [3.583, 8.041, 5.945], [9.866, 8.601, 6.355], [5.073, 6.066, 6.509], [10.054, 2.414, 5.999], [9.143, 4.302, 12.677], [1.549, 5.752, 12.396], [4.066, 1.896, 9.512], [2.516, 1.952, 9.946], [5.875, 2.416, 5.718], [7.478, 7.368, 6.546], [3.532, 6.531, 6.549], [8.811, 2.454, 8.629], [5.81, 8.386, 11.469], [6.568, 6.095, 7.083], [8.836, 3.56, 9.805], [4.436, 0.329, 9.79], [1.702, 2.099, 11.37], [2.935, 6.519, 8.069], [3.02, 4.782, 10.358], [10.207, 0.818, 5.661], [3.209, 9.513, 6.532], [0.823, 3.453, 11.197], [0.786, 9.691, 11.363], [4.834, 7.237, 15.986], [0.726, 0.826, 11.566], [8.875, 1.096, 9.527], [2.65, 5.409, 5.735], [6.499, 6.269, 8.704], [4.988, 2.79, 10.465], [4.184, 0.282, 6.157], [2.167, 3.931, 6.276], [0.928, 5.709, 9.75], [8.343, 9.506, 8.174], [10.048, 2.59, 7.609], [7.69, 6.752, 9.71], [4.783, 9.93, 14.275], [9.527, 10.202, 9.071], [7.966, 5.66, 10.84], [0.786, 3.398, 5.573], [1.493, 4.914, 11.075], [6.306, 6.713, 16.47], [10.021, 9.39, 10.354], [2.201, 9.428, 10.58], [1.554, 5.976, 13.992], [2.064, 4.099, 7.91], [3.543, 9.445, 9.702], [7.206, 6.354, 15.174], [1.741, 9.798, 5.937], [8.362, 4.15, 11.285], [8.673, 8.107, 7.379], [3.147, 9.31, 8.135], [0.609, 8.807, 12.655], [5.224, 1.663, 12.875], [5.853, 0.257, 13.443], [3.262, 2.797, 5.871], [2.335, 5.307, 8.981], [7.138, 8.017, 10.576], [7.109, 0.793, 14.372], [5.552, 3.007, 11.97], [6.259, 9.892, 12.076], [0.245, 10.005, 6.471], [3.992, 2.74, 23.537], [6.357, 0.468, 17.276], [1.581, 2.683, 20.126], [1.551, 2.739, 23.597], [6.04, 0.805, 19.255], [2.7, 4.488, 23.172], [9.2, 7.988, 21.583], [8.196, 9.6, 17.257], [0.112, 6.238, 22.073], [9.241, 9.743, 23.533], [9.241, 8.721, 15.821], [2.609, 2.331, 12.664], [9.374, 8.177, 18.575], [2.789, 9.225, 19.051], [1.655, 9.432, 15.902], [9.24, 2.742, 23.536], [6.799, 2.74, 23.59], [2.699, 0.988, 23.171], [6.48, 0.991, 21.772], [9.2, 5.096, 16.472], [7.946, 4.49, 23.164], [9.732, 6.153, 18.066], [1.55, 9.736, 23.596], [0.113, 2.74, 22.067], [9.203, 0.996, 21.579], [6.513, 4.687, 19.171], [1.198, 0.84, 15.892], [5.356, 9.573, 19.999], [2.828, 1.776, 15.439], [0.098, 2.6, 15.473], [2.699, 7.987, 23.173], [6.01, 5.409, 17.421], [0.378, 8.588, 14.679], [5.361, 6.24, 22.063], [6.476, 4.491, 21.773], [7.947, 7.989, 23.165], [4.947, 2.953, 15.845], [6.706, 2.126, 16.152], [3.952, 0.991, 21.585], [8.082, 3.23, 15.154], [6.8, 6.241, 23.588], [3.993, 9.743, 23.542], [1.158, 8.047, 19.254], [3.951, 7.994, 21.586], [2.148, 0.748, 19.658], [7.949, 0.991, 23.162], [1.228, 0.989, 21.781], [0.115, 9.738, 22.066], [2.318, 7.37, 14.321], [9.45, 3.179, 17.01], [0.063, 4.187, 18.394], [5.362, 2.74, 22.064], [2.68, 6.581, 19.577], [0.938, 7.049, 17.512], [0.571, 9.897, 19.986], [1.226, 4.491, 21.786], [1.552, 6.238, 23.604], [3.995, 6.24, 23.54], [1.541, 1.337, 17.814], [6.8, 9.741, 23.591], [5.551, 6.336, 19.956], [7.515, 3.081, 17.813], [9.197, 4.496, 21.58], [3.948, 4.494, 21.583], [9.241, 6.239, 23.544], [7.752, 10.02, 19.239], [1.228, 7.984, 21.784], [1.742, 4.602, 19.542], [5.361, 9.741, 22.067], [3.567, 3.21, 14.155], [8.085, 5.906, 19.295], [6.477, 7.991, 21.774], [6.742, 0.425, 9.997], [7.737, 8.002, 19.783], [10.471, 0.167, 14.359], [3.04, 6.189, 16.919], [3.002, 4.159, 18.088], [4.193, 7.874, 19.538], [8.684, 5.24, 14.512], [5.893, 2.794, 19.909], [2.372, 4.722, 14.645], [4.863, 4.117, 12.887], [0.255, 6.222, 19.964], [8.863, 1.034, 16.555], [0.031, 6.365, 14.45], [6.922, 7.936, 17.453], [4.035, 1.208, 18.758], [3.448, 2.44, 17.327], [9.126, 1.544, 14.424], [4.249, 8.034, 14.29]]}, "structure_after_r2SCAN": {"cell_angstrom": [10.5, 10.5, 29.0], "elements": "O O O O O Si Si O O O O O O O Si O O Si O O O Si Si Si Si O O Si O O O Si O Si O O O O O O O Si O O O Si O Si O O Si Si O O Si O Si O O Si Si O O O Si O Si O O Si O Si O O O O Hf Hf O Hf Hf O O O O O O O O Hf O O Hf Hf O Hf O Hf Hf O O O Hf O Hf Hf O Hf O Hf O O O O Hf O Hf Hf O Hf O Hf O Hf O O O O O O O O O O O O O O O Hf Hf Hf O O Ag Sc O Ag O Sc Sc O O O O O O O O Sc Sc Sc", "tags": "000100001100000111100001011101001111100100100110101111101101001110011110211212212211111222212122211111211222112122121222111211122212112221212112111111111111111111", "positions_angstrom": [[8.595, 2.858, 5.396], [7.49, 2.323, 7.707], [4.572, 2.184, 7.991], [5.275, 7.662, 12.834], [8.938, 7.068, 8.648], [7.246, 3.088, 6.298], [4.482, 1.883, 6.402], [7.182, 4.684, 6.58], [7.362, 3.091, 11.649], [4.64, 8.369, 10.353], [0.291, 10.341, 8.061], [3.583, 8.041, 5.945], [9.866, 8.601, 6.355], [5.073, 6.066, 6.509], [10.054, 2.414, 5.999], [9.399, 4.382, 12.51], [1.909, 5.471, 12.433], [4.166, 1.834, 9.516], [2.621, 1.842, 9.957], [5.875, 2.416, 5.718], [7.478, 7.368, 6.546], [3.532, 6.531, 6.549], [8.811, 2.454, 8.629], [5.809, 8.367, 11.532], [6.568, 6.095, 7.083], [8.945, 3.614, 9.72], [4.534, 0.259, 9.738], [1.851, 1.984, 11.401], [2.935, 6.519, 8.069], [3.11, 4.674, 10.255], [10.207, 0.818, 5.661], [3.209, 9.513, 6.532], [0.944, 3.308, 11.187], [0.852, 9.604, 11.336], [5.223, 7.256, 16.012], [0.842, 0.731, 11.653], [8.896, 1.104, 9.53], [2.65, 5.409, 5.735], [6.499, 6.269, 8.704], [5.165, 2.681, 10.431], [4.184, 0.282, 6.157], [2.167, 3.931, 6.276], [0.986, 5.657, 9.856], [8.343, 9.506, 8.174], [10.048, 2.59, 7.609], [7.685, 6.746, 9.716], [5.185, 10.047, 14.429], [9.527, 10.202, 9.071], [7.95, 5.627, 10.806], [0.786, 3.398, 5.573], [1.641, 4.757, 11.082], [6.704, 6.644, 16.357], [10.038, 9.405, 10.358], [2.246, 9.404, 10.529], [1.892, 5.728, 14.01], [2.064, 4.099, 7.91], [3.604, 9.401, 9.688], [7.57, 6.313, 15.034], [1.741, 9.798, 5.937], [8.511, 4.17, 11.213], [8.673, 8.107, 7.379], [3.147, 9.31, 8.135], [0.734, 8.586, 12.537], [5.497, 1.673, 12.885], [6.163, 0.253, 13.418], [3.262, 2.797, 5.871], [2.335, 5.307, 8.981], [7.13, 7.975, 10.616], [7.548, 0.725, 14.165], [5.788, 2.97, 11.898], [6.344, 9.886, 12.021], [0.245, 10.005, 6.471], [4.545, 2.53, 23.343], [6.862, 0.327, 17.123], [2.032, 2.468, 19.912], [2.103, 2.529, 23.404], [6.547, 0.608, 19.104], [3.253, 4.279, 22.978], [9.753, 7.778, 21.389], [8.691, 9.464, 17.161], [0.664, 6.028, 21.879], [9.794, 9.534, 23.34], [9.844, 8.539, 15.828], [2.836, 2.247, 12.626], [9.84, 7.986, 18.474], [3.316, 9.024, 18.873], [2.464, 9.316, 15.384], [9.793, 2.533, 23.342], [7.352, 2.531, 23.396], [3.252, 0.778, 22.977], [7.032, 0.781, 21.578], [9.619, 4.938, 16.332], [8.499, 4.28, 22.971], [10.25, 6.015, 17.879], [2.103, 9.527, 23.402], [0.666, 2.53, 21.873], [9.755, 0.787, 21.386], [7.026, 4.499, 18.954], [1.698, 0.635, 15.724], [5.928, 9.325, 19.801], [3.279, 1.627, 15.303], [0.584, 2.385, 15.284], [3.252, 7.777, 22.979], [6.454, 5.287, 17.242], [0.85, 8.361, 14.559], [5.914, 6.031, 21.869], [7.028, 4.281, 21.58], [8.499, 7.78, 22.971], [5.419, 2.805, 15.704], [7.186, 1.986, 15.997], [4.505, 0.781, 21.392], [8.577, 3.078, 14.977], [7.352, 6.031, 23.395], [4.545, 9.533, 23.349], [1.684, 7.851, 19.103], [4.504, 7.785, 21.392], [2.667, 0.534, 19.502], [8.502, 0.781, 22.969], [1.781, 0.78, 21.588], [0.668, 9.528, 21.873], [2.645, 7.118, 14.276], [9.946, 3.029, 16.817], [0.643, 4.034, 18.118], [5.915, 2.53, 21.87], [3.223, 6.367, 19.388], [1.434, 6.993, 17.3], [1.099, 9.697, 19.801], [1.779, 4.281, 21.592], [2.105, 6.028, 23.41], [4.548, 6.031, 23.346], [2.05, 1.053, 17.637], [7.353, 9.531, 23.397], [6.137, 6.188, 19.768], [8.011, 2.966, 17.624], [9.75, 4.286, 21.387], [4.501, 4.285, 21.389], [9.794, 6.03, 23.351], [8.284, 9.882, 19.094], [1.78, 7.775, 21.59], [2.259, 4.392, 19.358], [5.914, 9.532, 21.874], [3.944, 3.089, 14.082], [8.604, 5.695, 19.079], [7.03, 7.782, 21.58], [6.8, 0.295, 9.963], [8.15, 7.773, 19.589], [10.886, -0.076, 14.308], [3.528, 5.91, 16.795], [3.584, 3.916, 17.98], [4.725, 7.67, 19.313], [9.01, 5.133, 14.412], [6.407, 2.6, 19.711], [2.691, 4.503, 14.713], [5.098, 4.112, 12.763], [0.791, 6.006, 19.752], [9.302, 0.895, 16.382], [0.368, 6.174, 14.385], [7.399, 7.81, 17.347], [4.54, 0.976, 18.609], [3.965, 2.201, 17.183], [9.602, 1.354, 14.271], [4.331, 8.257, 14.554]]}, "run_times": ["melt and quench of 2 cells with the learned potential PET-MAD, 64 runs (162 atoms): 1,986 to 4,595 s each on 4 vCPUs (AMD EPYC, Intel Xeon).", "r²SCAN relaxation, 125 runs (162 atoms): 136 to 668 s each on 16 vCPUs (AMD EPYC, Intel Xeon).", "HSE06 single point, 4 runs (162 atoms): 524 to 683 s each on 16 vCPUs (AMD EPYC)."]}